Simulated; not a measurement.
{"formula": "HfZr3S8", "space_group": "R-3m", "property": "Seebeck coefficient against doping and temperature", "of": {"carriers": "electrons"}, "method": {"name": "Boltzmann equation at a constant relaxation time, on HSE06's bands with spin–orbit coupling, as our own script fitted them to its levels and r²SCAN's", "program": "The DFT code and BoltzTraP2 26.3.1", "known_error": "In our only tests with gaps over 1 eV in r²SCAN, on three oxides and TiCoSb, whose gaps reach 2.2 eV, it fell short of all 14 measured coefficients, typically by a third."}, "notes": ["BoltzTraP2 interpolated the bands from 479 k-points that symmetry leaves distinct, and misses further points near the edges by about 2 meV.", "Each mass is that of one parabolic band with as many electrons and the same conductivity or Seebeck coefficient.", "The values without an axis are for grains of all orientations side by side.", "While one sign of carrier conducts, the coefficient depends on how the relaxation time changes with energy, and not on its length. The second set of values has scattering in proportion to the density of states, which in doped crystals missed measurements by more, nearly always falling short, and sometimes had the wrong sign.", "The highest power factor is sought among the dopings of 10¹⁷ to 10²¹ per cm³ that give the coefficient the carriers' own sign, and leave the Fermi level within 0.5 eV of the gap.", "Doping only moves the Fermi level in the static crystal's bands, which is crude at 10²¹ per cm³. Phonon drag and polarons are left out, and whether the crystal can be so doped or so heated isn't calculated.", "The remaining notes are on the crystal's structure and ground state.", "The gap in r²SCAN+rVV10 is typically 20 to 30% too narrow, by our tests."], "caution": "Some of these results are doubtful; see the notes after them.", "structure": {"cell": {"a": 7.334, "c": 18.008}, "sites": [["Hf", "3a", 0, 0, 0], ["Zr", "9e", 0.5, 0, 0], ["S", "6c", 0, 0, 0.2533], ["S", "18h", 0.1653, 0.8347, 0.0798]], "relaxed_in": "r²SCAN+rVV10", "starting_structure": "a calculated one from the Alexandria database"}, "values": {"net_doping_per_cm3": [1e+18, 1e+19, 1e+20, 1e+21], "seebeck_coefficient_microvolt_per_K": {"300 K": [-528, -335, -163, -46], "600 K": [-634, -437, -246, -90], "900 K": [-691, -493, -298, -125]}, "seebeck_coefficient_with_scattering_by_density_of_states_microvolt_per_K": {"300 K": [-411, -228, -106, -22], "600 K": [-552, -356, -180, -49], "900 K": [-618, -421, -232, -74]}, "seebeck_coefficient_by_axis_microvolt_per_K": {"a": {"300 K": [-529, -337, -164, -47], "600 K": [-637, -439, -248, -92], "900 K": [-694, -496, -302, -130]}, "c": {"300 K": [-524, -331, -158, -41], "600 K": [-626, -428, -237, -78], "900 K": [-676, -479, -283, -106]}}, "conductivity_over_relaxation_time_1e18_per_ohm_m_s": {"300 K": [0.047, 0.47, 4.8, 45], "600 K": [0.047, 0.47, 4.7, 44], "900 K": [0.046, 0.46, 4.5, 42]}, "conductivity_over_relaxation_time_by_axis_1e18_per_ohm_m_s": {"a": {"300 K": [0.054, 0.54, 5.5, 55], "600 K": [0.055, 0.55, 5.5, 53], "900 K": [0.054, 0.54, 5.4, 52]}, "c": {"300 K": [0.032, 0.32, 3.2, 27], "600 K": [0.031, 0.31, 3.0, 26], "900 K": [0.028, 0.28, 2.8, 24]}}, "undoped_seebeck_coefficient_microvolt_per_K": {"900 K": -207}, "undoped_seebeck_coefficient_with_scattering_by_density_of_states_microvolt_per_K": {"900 K": -429}, "undoped_seebeck_coefficient_by_axis_microvolt_per_K": {"a": {"900 K": -446}, "c": {"900 K": 275}}, "undoped_conductivity_over_relaxation_time_1e18_per_ohm_m_s": {"900 K": 0.00076}, "undoped_conductivity_over_relaxation_time_by_axis_1e18_per_ohm_m_s": {"a": {"900 K": 0.00076}, "c": {"900 K": 0.00076}}, "undoped_carriers_of_each_sign_per_cm3": {"900 K": 1e+16}, "fermi_level_above_the_conduction_band_bottom_eV": {"300 K": [-0.08, -0.01, 0.07, 0.26], "600 K": [-0.23, -0.11, 0.02, 0.24], "900 K": [-0.4, -0.22, -0.04, 0.22]}, "conductivity_mass_in_electron_masses": {"300 K": [0.6, 0.6, 0.59, 0.62], "600 K": [0.6, 0.6, 0.6, 0.64], "900 K": [0.62, 0.62, 0.62, 0.67]}, "seebeck_mass_in_electron_masses": {"300 K": [1.3, 1.4, 1.5, 1.5], "600 K": [1.5, 1.5, 1.5, 1.6], "900 K": [1.5, 1.5, 1.5, 1.6]}, "highest_power_factor_over_relaxation_time_1e10_W_per_m_K2_s": {"300 K": 13, "600 K": 38, "900 K": 67}, "doping_at_that_power_factor_per_cm3": {"300 K": 2e+20, "600 K": 5e+20, "900 K": 8e+20}, "seebeck_coefficient_at_that_power_factor_microvolt_per_K": {"300 K": -116, "600 K": -133, "900 K": -140}, "gap_of_these_bands_eV": 1.6}, "ground_state": {"method": "r²SCAN+rVV10", "program": "dft", "energy_above_hull_meV_per_atom": 8, "magnetic_order": "none"}, "notes_on_the_results": {"notes": ["The bands are r²SCAN's, corrected by a fit to HSE06's own levels at 37 k-points. Near the edges the fit misses a point that is left out of it by about 3 meV, on average.", "The bands have a gap of 1.60 eV, against a gap of 1.12 eV in r²SCAN with spin–orbit coupling.", "Within 0.3 eV of their bottom, the conduction bands have minima at Γ (one valley) and at Γ (one valley, shared by 2 bands, 0.04 eV higher).", "The undoped values hang on the gap, and the coefficient above all on the assumption that electrons and holes have the same relaxation time. At 900 K they hold only for a perfect crystal, since a real one's defects can outnumber so few carriers. At 900 K the coefficient can be tens of μV/K off, since the sums count no state over 18 kT from the Fermi level. At 300 and 600 K the gap is too wide for the sums to give them.", "The remaining notes are on the crystal's structure and ground state.", "The crystal's relaxation began in space group C2/m with 12 atoms in the primitive cell, and ended within 0.03 Å of the higher symmetry of space group R-3m."]}, "run_times": {"this_property": ["r²SCAN single point, 2 runs (12 atoms): 11 s (3×3×3 k-mesh) and 15 s (5×5×5 k-mesh) on 4 vCPUs (AMD EPYC).", "r²SCAN single point with band energies (12 atoms, 3×3×3 k-mesh, bands at 78 k-points): 9 s on 16 vCPUs (AMD EPYC).", "r²SCAN single point with band energies (12 atoms, 3×3×3 k-mesh, bands at 14 k-points): 11 s on 4 vCPUs (AMD EPYC).", "r²SCAN+SOC single point with band energies, 9 runs (12 atoms, 3×3×3 k-mesh): from 8 s (bands at 7 k-points) to 39 s (bands at 114 k-points) on 16 vCPUs, summing to 3.5 min.", "Gaussian-process model of a hybrid's correction to the bands, 3 runs: 2 to 3 s each on 4 vCPUs (AMD EPYC), summing to 7 s.", "HSE06+SOC single point with band energies, 2 runs (12 atoms, 16 k-points, light settings): 1.8 min (bands at 12 k-points) and 2.9 min (bands at 18 k-points) on 16 vCPUs.", "BoltzTraP2, band interpolation and Boltzmann transport (12 atoms, 11 bands, 479 irreducible k-points): 7 s on 4 vCPUs (AMD EPYC).", "BoltzTraP2, band interpolation and search for valleys (12 atoms, 11 bands, 479 irreducible k-points): 5 s on 4 vCPUs (AMD EPYC).", "Together these used 2.3 vCPU-hours."]}}